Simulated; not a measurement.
{"subject": "A step of wet etching: the Ta–O bond of TaO(OH)₂–OTaO(OH)₂, attacked in water by HF, with 1 further water molecule", "context": "The cluster is a free molecule that stands for one site of Ta₂O₅, with no lattice to hold it. A metal starts with at most four neighbours here, fewer than it has in many solids, and so may react far more easily than its film. Its levels include its uptake of water, which is taken to be fast, so they aren't like for like with a nonmetal's. It can take up only the case's own few waters, which it shares with any second metal, so it may still have too few. The etchant is met in dilute HF. Clusters and etchants are crossed systematically, so this needn't be a workable etch, and one step's rate isn't a film's etch rate.", "cluster_smiles": "[O]=[Ta]([OH])([OH])[O:2][Ta:1](=[O])([OH])[OH]", "etchant_smiles": "[FH:3]", "numbered_atoms": "1 is the centre, 2 leaves it, and 3 or an atom like it attacks. Protons on N, O, S and halogens are free to move, so the names are of the starting forms.", "total_charge": 0, "method": {"search": "A learned potential (OrbMol-v2), with a correction for the solvent that we fitted to DFT, searched at random for the complexes, intermediates and saddles, with protons passing directly or by way of the other molecules. It kept only paths on which the named etchant breaks the named bond, though a water may bind the centre too, and which leave the cluster's other bonds whole. So an attack by another of the molecules, on another bond or on a capping group may be faster. It also left out structures with a further bridge to a metal, which can be much lower. Most of that search ran on a quicker network that we taught to copy the potential, which then refined the lowest. A second search tried more of the waters on each metal, and other ways of sharing them and their protons, at the minima and saddles of the likelier paths, and a third did so again at those that then seemed to decide the barrier. DFT converged those that seemed clearly lower, and ωB97M-V chose among them. B3LYP-D4 binds each of a metal's ligands about 10 kJ/mol more weakly than ωB97M-V. That, and its liking for H₃O⁺, were then allowed for in choosing those forms, the paths and the side wells. All structures are closed shells, so no path by way of radicals, or of the solid's own electrons and holes, was searched.", "structures_and_vibrations": "B3LYP-D4 in PySCF, in a C-PCM continuum of water with SMD's radii (but at least 2 Å for metals), then converged the lowest candidates, followed each saddle downhill to both its ends by relaxations in short steps, and gave the vibrations, by differences of its forces. Its basis is def2-SVP on H to F, and def2-TZVP on heavier atoms without the main groups' f functions, with diffuse functions on N, chalcogens and halogens. Every structure, vibration and energy here is from DFT or beyond. ", "energies": "Final energies are single points by PySCF, in the def2-TZVPD basis with density fitting, in SMD's continuum of water at 25 °C, with SMD18's radii for Br and I and at least 2 Å for each metal. Elements past Kr have def2's scalar-relativistic core potentials, and there is no other relativity, no spin–orbit coupling and no counterpoise correction. The second continuum is C-PCM, with 1.2 times the van der Waals radii (1.32 Å for H, and at least 2.4 Å for metals) and no surface tensions. The values in a vacuum are on the same structures. There most ions with two or more negative charges don't bind their last electrons, which only the basis holds in. CCSD(T) is a composite estimate of its basis limit in a vacuum, with ωB97M-V's solvation energy added: Hartree–Fock in quadruple zeta, MP2's correlation extrapolated from triple and quadruple zeta (both by PySCF), and Psi4's DLPNO-CCSD(T) less its local MP2 in triple zeta, with its normal cut-offs, but for a tight one on pairs and looser ones on triples. The bases are jun-cc-pV(n+d)Z for H, B to F and Al to Cl, cc-pwCVnZ for the d block, and aug-cc-pwCVnZ less its highest diffuse shell for the heavier p block, with core potentials from Cu on. The d block's outer cores and the heavier p block's d shells are correlated, and other cores are frozen. On 14 small reactions of ours, the local approximation was 0.014 eV (0.6% of their mean size) from canonical CCSD(T) on average, and at most 0.04 eV (3%), and bound every complex a little too weakly.", "charges_and_bond_orders": "Charges, Wiberg's bond orders (both in intrinsic atomic orbitals) and frontier levels are ωB97M-V's in SMD. Atoms are numbered by their lines in that point's own structure, and angles are in degrees.", "free_energies": "A free energy adds to each method's energy the zero-point and thermal terms of a rigid rotor and harmonic oscillator, with Grimme's free-rotor entropy for soft modes, at 1 mol/L. Each state is the lowest arrangement that was found for it, with no symmetry number or entropy of conformers, so values are for one bond. Changes of conformer and of hydrogen bonds, the moves of protons away from an intermediate's centre or within the reactants' and products' complexes, and a metal's uptake of water are all taken to be fast.", "barriers_and_rates": "The barrier is the largest rise in free energy along the path, from the separate reactants, their complex, or any intermediate that is reached before that rise's top. B3LYP-D4, with estimated thermal terms, judges which minima off the path are so reached. But where such a minimum seemed deep enough to raise the barrier, and its way in lay within about 30 kJ/mol of that top, ωB97M-V at 25 °C settles it for all methods. Every method's barrier is along the path that is lowest by ωB97M-V, which needn't be its own lowest. Rates are Eyring's, with no tunnelling or recrossing. The continuum is that of pure water at 25 °C at every temperature, which is a rough stand-in for a hot or concentrated bath, and its own entropy is counted in the energy. Bringing molecules together costs a gas's entropy here, so a barrier from the separate reactants probably grows too fast with temperature, by roughly 15 kJ/mol in 100 K, and these rates give no reliable activation energy."}, "known_errors": "These calculations missed their check against measurements, in every method. On 31 measured rates of molecules in water, ωB97M-V's barriers are 13 kJ/mol (17%) off on average, which is over a hundredfold in rate. It orders 49 of 53 clearly different pairs of molecules' rates rightly, but its differences are about as far off as the measured ones are large. Against 19 etch rates of Si, Ge and their compounds, each taken as one site's barrier, it's 27 kJ/mol (30%) off, and orders only 16 of 21 clear pairs rightly, so it doesn't predict selectivities. Its 22 activation energies are 30 kJ/mol (51%) too low on average. No molecule tested an oxidation, fluoride's attack on Si, or any bond of Si or Ge but Si–O, and nothing tested HfO₂, ZrO₂, a low-k film or any III–V compound but AlN. For metals, ωB97M-V's barriers are 15 kJ/mol (29%) too low on average for eight exchanges on dissolved Al and Ga. Against nine etch rates of metals' oxides they are 44 (54%) too low, and order only 8 of 14 clear pairs rightly. In our own tests, three new searches in place of the one, with an earlier and less thorough way of following them up, moved 102 barriers by 4 kJ/mol (6%) on average, 13 of them by over 10, and by at most 26. Converging and vibrating the structures again in a triple-zeta basis on every atom moved 21 smaller cases' barriers by 1.2 kJ/mol (1.4%) on average, and by at most 4. The forces leave out the grid's response. Adding it, on a finer grid, moved 34 structures' free energies by 0.3 kJ/mol on average (0.4% of a typical barrier), and by at most 3.", "separate_reactants": {"about": "The zero of every level is the cluster alone at 1 mol/L, and the etchant together with its waters at 1 mol/L, each in the continuum. Its metal has taken up no more water there, so the other levels include any that it then binds.", "cluster": {"centre": "Ta6", "centre's_charge": 2.02, "centre's_neighbours": [{"atoms": "Ta6–O5", "group": "O(Ta), which leaves", "length_ang": 1.925, "bond_order": 0.86, "charge": -0.82, "hydrogen_bonds_accepted": 0}, {"atoms": "Ta6–O7", "group": "O", "length_ang": 1.758, "bond_order": 1.72, "charge": -0.82, "hydrogen_bonds_accepted": 0, "angle_from_the_leaving_atom": 108}, {"atoms": "Ta6–O8", "group": "OH", "length_ang": 1.923, "bond_order": 0.92, "charge": -0.82, "hydrogen_bonds_accepted": 0, "angle_from_the_leaving_atom": 110}, {"atoms": "Ta6–O9", "group": "OH", "length_ang": 1.923, "bond_order": 0.91, "charge": -0.82, "hydrogen_bonds_accepted": 0, "angle_from_the_leaving_atom": 110}], "highest_filled_eV": -11.182, "lowest_empty_eV": 0.544}, "etchant_with_its_waters": {"molecules": "HF + H₂O", "highest_filled_eV": -12.33}}, "mechanism": "binding first: the metal takes a new group, beside its waters or in place of one, and the bond breaks afterwards", "lowest_path_found": [{"point": "the reactants' complex", "molecules": "Ta₂H₆O₈ + HF", "free_energy_at_25_C_kJ_per_mol": {"ωB97M-V": -13.4, "PBE0-D3(BJ)": -9.4, "r²SCAN-D4": -18.1, "LC-ωPBE-D3(BJ)": -14.0, "ωB97M-V in C-PCM": -32.4}, "energy_without_thermal_terms_by_ωB97M-V_kJ_per_mol": -56.2, "centre": "Ta6", "centre's_charge": 2.05, "centre's_neighbours": [{"atoms": "Ta6–O5", "group": "O(Ta), which leaves", "length_ang": 1.994, "bond_order": 0.69, "charge": -0.81, "hydrogen_bonds_accepted": 0}, {"atoms": "Ta6–O7", "group": "OH", "length_ang": 1.891, "bond_order": 1.02, "charge": -0.75, "hydrogen_bonds_accepted": 0, "angle_from_the_leaving_atom": 175}, {"atoms": "Ta6–O8", "group": "OH", "length_ang": 1.914, "bond_order": 0.94, "charge": -0.82, "hydrogen_bonds_accepted": 0, "angle_from_the_leaving_atom": 91}, {"atoms": "Ta6–O9", "group": "OH", "length_ang": 1.949, "bond_order": 0.85, "charge": -0.84, "hydrogen_bonds_accepted": 0, "angle_from_the_leaving_atom": 87}, {"atoms": "Ta6–O11", "group": "OH", "length_ang": 1.947, "bond_order": 0.86, "charge": -0.84, "hydrogen_bonds_accepted": 0, "angle_from_the_leaving_atom": 85}]}, {"point": "saddle 1", "what": "Between the two ends of its descents, Ta6–F10 forms and H17 moves from F10 to O11.", "unstable_mode_per_cm": "52i", "that_mode_mostly_changes": ["Ta6–F10"], "free_energy_at_25_C_kJ_per_mol": {"ωB97M-V": 1.3, "PBE0-D3(BJ)": 6.9, "r²SCAN-D4": -3.2, "LC-ωPBE-D3(BJ)": 2.0, "ωB97M-V in C-PCM": -19.7}, "energy_without_thermal_terms_by_ωB97M-V_kJ_per_mol": -47.3, "centre": "Ta6", "centre's_charge": 1.99, "centre's_neighbours": [{"atoms": "Ta6–O5", "group": "O(Ta), which leaves", "length_ang": 1.912, "bond_order": 0.89, "charge": -0.81, "hydrogen_bonds_accepted": 0}, {"atoms": "Ta6–O7", "group": "O", "length_ang": 1.762, "bond_order": 1.71, "charge": -0.81, "hydrogen_bonds_accepted": 0, "angle_from_the_leaving_atom": 108}, {"atoms": "Ta6–O8", "group": "OH", "length_ang": 1.935, "bond_order": 0.89, "charge": -0.83, "hydrogen_bonds_accepted": 0, "angle_from_the_leaving_atom": 112}, {"atoms": "Ta6–O9", "group": "OH", "length_ang": 1.924, "bond_order": 0.91, "charge": -0.82, "hydrogen_bonds_accepted": 0, "angle_from_the_leaving_atom": 110}, {"atoms": "Ta6–F10", "group": "FH", "length_ang": 3.216, "bond_order": 0, "charge": -0.57, "hydrogen_bonds_accepted": 1, "angle_from_the_leaving_atom": 75}], "other_changing_bonds": [{"atoms": "F10–H17", "length_ang": 1.017, "bond_order": 0.55}, {"atoms": "O11–H17", "length_ang": 1.396, "bond_order": 0.26}]}, {"point": "intermediate 1", "what": "an intermediate with the bond whole, and a new group other than water on the metal", "molecules": "Ta₂H₇O₈F", "free_energy_at_25_C_kJ_per_mol": {"ωB97M-V": -74.7, "PBE0-D3(BJ)": -58.6, "r²SCAN-D4": -75.3, "LC-ωPBE-D3(BJ)": -73.1, "ωB97M-V in C-PCM": -97.1}, "energy_without_thermal_terms_by_ωB97M-V_kJ_per_mol": -130.5, "centre": "Ta6", "centre's_charge": 2.03, "centre's_neighbours": [{"atoms": "Ta6–O5", "group": "O(Ta), which leaves", "length_ang": 1.993, "bond_order": 0.72, "charge": -0.82, "hydrogen_bonds_accepted": 0}, {"atoms": "Ta6–O7", "group": "OH", "length_ang": 1.931, "bond_order": 0.91, "charge": -0.8, "hydrogen_bonds_accepted": 0, "angle_from_the_leaving_atom": 161}, {"atoms": "Ta6–O8", "group": "OH", "length_ang": 1.922, "bond_order": 0.94, "charge": -0.79, "hydrogen_bonds_accepted": 0, "angle_from_the_leaving_atom": 100}, {"atoms": "Ta6–O9", "group": "OH₂", "length_ang": 2.266, "bond_order": 0.31, "charge": -0.71, "hydrogen_bonds_accepted": 0, "angle_from_the_leaving_atom": 81}, {"atoms": "Ta6–F10", "group": "F", "length_ang": 1.967, "bond_order": 0.63, "charge": -0.58, "hydrogen_bonds_accepted": 0, "angle_from_the_leaving_atom": 85}, {"atoms": "Ta6–O11", "group": "OH", "length_ang": 1.945, "bond_order": 0.88, "charge": -0.83, "hydrogen_bonds_accepted": 0, "angle_from_the_leaving_atom": 88}]}, {"point": "saddle 2", "what": "Between the two ends of its descents, Ta6–O5 breaks.", "unstable_mode_per_cm": "76i", "that_mode_mostly_changes": ["O5–Ta6"], "free_energy_at_25_C_kJ_per_mol": {"ωB97M-V": -16.4, "PBE0-D3(BJ)": -5.8, "r²SCAN-D4": -21.0, "LC-ωPBE-D3(BJ)": -14.6, "ωB97M-V in C-PCM": -31.5}, "energy_without_thermal_terms_by_ωB97M-V_kJ_per_mol": -66.0, "centre": "Ta6", "centre's_charge": 2.1, "centre's_neighbours": [{"atoms": "Ta6–O5", "group": "O(Ta), which leaves", "length_ang": 3.105, "bond_order": 0.05, "charge": -0.8, "hydrogen_bonds_accepted": 1}, {"atoms": "Ta6–O7", "group": "OH", "length_ang": 1.918, "bond_order": 0.94, "charge": -0.79, "hydrogen_bonds_accepted": 0, "angle_from_the_leaving_atom": 83}, {"atoms": "Ta6–O8", "group": "OH", "length_ang": 1.92, "bond_order": 0.94, "charge": -0.81, "hydrogen_bonds_accepted": 0, "angle_from_the_leaving_atom": 61}, {"atoms": "Ta6–O9", "group": "OH", "length_ang": 1.988, "bond_order": 0.75, "charge": -0.82, "hydrogen_bonds_accepted": 1, "angle_from_the_leaving_atom": 79}, {"atoms": "Ta6–F10", "group": "F", "length_ang": 1.959, "bond_order": 0.64, "charge": -0.57, "hydrogen_bonds_accepted": 0, "angle_from_the_leaving_atom": 87}, {"atoms": "Ta6–O11", "group": "OH", "length_ang": 1.897, "bond_order": 1.01, "charge": -0.76, "hydrogen_bonds_accepted": 0, "angle_from_the_leaving_atom": 168}]}, {"point": "the products' complex", "molecules": "TaH₄O₄F + TaH₃O₄", "free_energy_at_25_C_kJ_per_mol": {"ωB97M-V": -17.9, "PBE0-D3(BJ)": -13.6, "r²SCAN-D4": -23.1, "LC-ωPBE-D3(BJ)": -16.4, "ωB97M-V in C-PCM": -18.4}, "energy_without_thermal_terms_by_ωB97M-V_kJ_per_mol": -76.7, "centre": "Ta6", "centre's_charge": 2.02, "centre's_neighbours": [{"atoms": "Ta6–O5", "group": "OH(Ta), which leaves", "length_ang": 4.234, "bond_order": 0, "charge": -0.81, "hydrogen_bonds_accepted": 1}, {"atoms": "Ta6–O7", "group": "OH", "length_ang": 1.937, "bond_order": 0.89, "charge": -0.82, "hydrogen_bonds_accepted": 0}, {"atoms": "Ta6–O8", "group": "OH", "length_ang": 1.917, "bond_order": 0.93, "charge": -0.82, "hydrogen_bonds_accepted": 0}, {"atoms": "Ta6–O9", "group": "OH₂", "length_ang": 2.243, "bond_order": 0.33, "charge": -0.72, "hydrogen_bonds_accepted": 0}, {"atoms": "Ta6–F10", "group": "F", "length_ang": 1.958, "bond_order": 0.63, "charge": -0.58, "hydrogen_bonds_accepted": 0}, {"atoms": "Ta6–O11", "group": "O", "length_ang": 1.768, "bond_order": 1.63, "charge": -0.79, "hydrogen_bonds_accepted": 1}]}], "barrier": {"at_25_C_kJ_per_mol": {"ωB97M-V": 58.3, "PBE0-D3(BJ)": 52.8, "r²SCAN-D4": 54.3, "LC-ωPBE-D3(BJ)": 58.5, "ωB97M-V in C-PCM": 78.8}, "range_over_the_methods_kJ_per_mol": 26.0, "that_range_as_percent_of_ωB97M-V's_barrier": 45, "by_ωB97M-V_it_runs": "from intermediate 1 to saddle 2", "its_parts_by_ωB97M-V_kJ_per_mol": {"energy_in_a_vacuum": 39.3, "the_continuum": 25.2, "zero_point_energy": -5.7, "thermal_enthalpy": -1.1, "minus_T_times_entropy": 0.6}, "the_same_rise_by_the_structures'_B3LYP-D4_kJ_per_mol": 56.4}, "rates": [{"celsius": 25, "barrier_by_ωB97M-V_kJ_per_mol": 58.3, "log10_of_the_rate_per_second_with_1_mol_per_L_of_etchant": {"ωB97M-V": 2.6, "PBE0-D3(BJ)": 3.5, "r²SCAN-D4": 3.3, "LC-ωPBE-D3(BJ)": 2.5, "ωB97M-V in C-PCM": -1.0}}, {"celsius": 80, "barrier_by_ωB97M-V_kJ_per_mol": 58.7, "log10_of_the_rate_per_second_with_1_mol_per_L_of_etchant": {"ωB97M-V": 4.2, "PBE0-D3(BJ)": 5.0, "r²SCAN-D4": 4.8, "LC-ωPBE-D3(BJ)": 4.1, "ωB97M-V in C-PCM": 1.1}}], "net_reaction": {"about": "That bond's reaction with the neutral reagent, between separate molecules in the continuum with no explicit water, each at 1 mol/L but for water, which is pure. Against eight measured equilibria, ωB97M-V's net reactions are 28 kJ/mol (109%) too favourable for the four in which HF replaces a borate's OH, and 6 (47%) off on average for the rest. Against the NBS tables (Wagman et al., J. Phys. Chem. Ref. Data 11, Suppl. 2, 1982), ωB97M-V in SMD hydrates a lone HF 14 kJ/mol (43%) too weakly, and a water 4 kJ/mol (16%) too strongly, which by itself makes the side with HF too high.", "smiles": "F + [O]=[Ta]([OH])([OH])[O][Ta](=[O])([OH])[OH] >> [O]=[Ta]([OH])([OH])[F] + [O]=[Ta]([OH])([OH])[OH]", "free_energy_at_25_C_kJ_per_mol": {"ωB97M-V": -27.2, "PBE0-D3(BJ)": -24.6, "r²SCAN-D4": -29.8, "LC-ωPBE-D3(BJ)": -27.6, "CCSD(T)": -17.4, "ωB97M-V in C-PCM": -20.1}, "energy_without_thermal_terms_by_ωB97M-V_kJ_per_mol": -15.5}, "other_saddles_or_held_points": {"about": "These are the structures' own B3LYP-D4 energies, with no thermal terms, above the reactants' complex. None is on the paths above.", "list": [{"between": ["the products' complex", "an intermediate with the bond whole, and a new group other than water on the metal"], "is_a_saddle": true, "energy_kJ_per_mol": -1.2, "changing_bonds_ang": ["O–Ta 3.37"]}, {"between": ["intermediate 1", "an intermediate with the bond whole, and a new group other than water on the metal"], "is_a_saddle": true, "energy_kJ_per_mol": 13.9, "changing_bonds_ang": ["O–H 1.28", "O–H 1.76", "O–H 1.15"]}, {"between": ["the reactants' complex", "an intermediate with the bond whole, and a new group other than water on the metal"], "is_a_saddle": true, "energy_kJ_per_mol": 20.9, "changing_bonds_ang": ["Ta–F 3.33"]}]}, "starts_in_the_search": 10461, "series": ["MO(OH)₂–OMO(OH)₂, in which what changes is the element M", "TaO(OH)₂–OTaO(OH)₂ with each etchant"], "structures_ang": {"the separate cluster": ["O -0.142 1.440 -2.378", "Ta -0.532 1.682 -0.681", "O -2.404 2.093 -0.513", "O 0.510 3.146 0.005", "O -0.118 0.062 0.274", "Ta 0.558 -1.716 0.570", "O 1.246 -2.305 -0.937", "O -0.866 -2.887 1.118", "O 1.922 -1.690 1.924", "H -3.028 2.115 -1.255", "H 1.171 3.635 -0.509", "H -1.169 -3.655 0.610", "H 2.852 -1.922 1.772"], "the reactants' complex": ["O 1.396 -2.414 0.557", "Ta 0.892 -1.048 1.605", "O -0.128 -1.672 3.106", "O 2.419 -0.068 2.228", "O -0.168 0.071 0.542", "Ta -0.876 1.208 -0.936", "O -1.551 2.409 -2.231", "O -0.593 -0.199 -2.202", "O 0.576 2.444 -0.534", "F 0.707 -2.549 -1.744", "O -2.536 1.195 0.080", "H -0.404 -2.591 3.251", "H 3.335 -0.227 1.948", "H -0.131 -1.045 -2.006", "H 1.228 2.174 0.132", "H 1.017 -2.524 -0.767", "H -1.895 3.136 -2.761", "H -3.287 1.700 -0.269"], "saddle 1": ["O 0.254 1.856 -2.155", "Ta -0.970 0.737 -1.180", "O -2.107 0.508 -2.685", "O -2.326 1.671 -0.184", "O 0.215 0.661 0.363", "Ta 1.289 0.145 1.857", "O 1.447 1.538 2.925", "O 0.427 -1.221 2.922", "O 3.030 -0.412 1.257", "F 0.460 -2.620 0.440", "O -0.783 -1.263 -1.122", "H -2.606 0.061 -3.379", "H -2.131 1.979 0.715", "H 0.239 -2.045 2.434", "H 3.863 0.017 1.508", "H 1.030 2.224 -1.702", "H -0.067 -2.057 -0.224", "H -1.261 -1.779 -1.790"], "intermediate 1": ["O -1.603 0.310 1.964", "Ta -1.034 -1.297 1.469", "O 0.191 -2.010 2.773", "O -2.514 -2.501 1.201", "O -0.132 -0.966 -0.162", "Ta 0.655 0.392 -1.390", "O 1.062 2.084 -2.227", "O 1.586 -0.752 -2.623", "O -0.631 1.765 -0.128", "F -0.988 0.153 -2.444", "O 2.121 0.587 -0.126", "H 0.504 -1.535 3.559", "H -3.452 -2.257 1.251", "H 2.512 -1.017 -2.512", "H -1.028 1.391 0.704", "H -0.291 2.649 0.083", "H 0.789 2.992 -2.035", "H 2.253 0.012 0.642"], "saddle 2": ["O 1.784 2.161 -1.307", "Ta -0.086 2.025 -0.858", "O -0.303 2.012 1.040", "O -1.040 3.524 -1.602", "O -0.744 0.497 -1.455", "Ta -0.052 -1.800 0.517", "O 1.523 -0.750 0.827", "O 0.284 -2.035 -1.360", "O -0.920 -0.488 1.734", "F -1.906 -2.391 0.290", "O 0.449 -3.414 1.379", "H -0.555 1.127 1.429", "H -1.794 3.449 -2.207", "H 0.023 -1.264 -1.904", "H -1.881 -0.581 1.826", "H 2.289 1.444 -1.721", "H 1.693 -0.015 1.433", "H 1.237 -3.502 1.940"], "the products' complex": ["O -2.091 -0.627 -0.493", "Ta -1.754 -0.591 1.248", "O -3.330 -0.861 2.305", "O -0.988 1.096 1.676", "O -0.383 -1.949 1.462", "Ta 1.727 0.694 -1.086", "O 3.588 1.028 -0.664", "O 1.626 -1.057 -0.311", "O -0.133 0.018 -2.142", "F 1.953 1.334 -2.923", "O 0.860 1.875 -0.096", "H -4.208 -1.085 1.958", "H -0.322 1.488 1.043", "H 0.970 -1.415 0.328", "H -0.904 -0.244 -1.553", "H -0.485 0.614 -2.823", "H 3.923 1.850 -0.276", "H -0.051 -2.170 2.348"]}, "run_times": ["search by a learned potential (OrbMol-v2) plus a model of solvation, 5 runs (5 to 18 atoms): 31 to 1,242 s each on 16 vCPUs (AMD EPYC, Intel Xeon).", "convergence of saddles, with the descents to their ends, by B3LYP-D4 in C-PCM water, in PySCF, 8 runs (18 atoms): 640 to 1,791 s each on 8 vCPUs (AMD EPYC, Intel Xeon).", "relaxation of the lowest candidates by B3LYP-D4 in C-PCM water, in PySCF, 4 runs (13 to 18 atoms): 443 to 461 s each on 8 vCPUs (AMD EPYC, Intel Xeon).", "vibrations by B3LYP-D4 in C-PCM water, in PySCF, 6 runs (13 to 18 atoms): 232 to 843 s each on 16 vCPUs (AMD EPYC, Intel Xeon).", "def2-TZVPD single points in PySCF, in four functionals in SMD water, and in ωB97M-V also in C-PCM and a vacuum, 14 runs (2 to 18 atoms): 11 to 1,228 s each on 4 vCPUs (AMD EPYC, Intel Xeon).", "search by a learned potential (OrbMol-v2) plus a model of solvation, 4 runs (2 to 8 atoms): 11 to 243 s each on 4 vCPUs (AMD EPYC).", "relaxation of the lowest candidates by B3LYP-D4 in C-PCM water, in PySCF, 4 runs (2 to 8 atoms): 12 to 116 s each on 4 vCPUs (AMD EPYC).", "vibrations by B3LYP-D4 in C-PCM water, in PySCF, 4 runs (2 to 8 atoms): 7 to 147 s each on 4 vCPUs (AMD EPYC, Intel Xeon)."]}